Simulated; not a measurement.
{"formula": "CrRh5P", "space_group": "P4/mmm", "property": "magnetocrystalline anisotropy and orbital moments", "method": {"name": "r²SCAN with spin–orbit coupling, in the projected form, by second variation, summed by tetrahedra", "program": "dft", "known_error": "On 20 ferromagnetic metals in our tests, given their measured structures and orders, it had the measured easy direction for 16 and the anisotropy constant within a factor of two for 10, but another order can reverse its sign. r²SCAN has no unique form for spins that can tilt. On 60 random magnets with small cells, in the DFT code but with smearing, older PAW data and coarser k-meshes, the spin–orbit part in its multicollinear form, which we trust less, differed from the projected form's by a median of 21%, and had the other sign for 6. In the projected form, second variation came within 10% of self-consistent runs for 56 of the 58 of those that had both."}, "notes": ["In the calculated order, spins are opposed in all of the Cr–Cr pairs at 3.84 Å and in none at 5.42 Å. The real crystal's pattern can be another.", "The anisotropy is for 0 K, and includes the dipolar energy. We haven't tested the orbital moments against measurements.", "The remaining notes are on the crystal's structure and ground state.", "r²SCAN puts the magnetic metals Cr, Fe and Co too low in energy beside many of their compounds, so one that has been made can seem unstable, most of all where that element is among its competing phases.", "r²SCAN can give a metal moments that are too large, or that the real one lacks, and can choose the wrong order."], "caution": "Some of these results are doubtful; see the notes after them.", "structure": {"cell": {"a": 3.836, "c": 6.538}, "sites": [["Cr", "1a", 0, 0, 0], ["Rh", "1c", 0.5, 0.5, 0], ["Rh", "4i", 0, 0.5, 0.287], ["P", "1d", 0.5, 0.5, 0.5]], "relaxed_in": "r²SCAN", "starting_structure": "a calculated one from the Open Quantum Materials Database"}, "values": {"anisotropy_constant_MJ_per_m3": 0.1, "anisotropy_energy_meV_per_magnetic_atom": 0.061, "easy_axis": "c", "direction_is_clear_of_the_k_point_error": true, "orbital_moments_μB": {"spins along c": {"Cr": 0.015}, "spins along a": {"Cr": 0.01}}}, "ground_state": {"method": "r²SCAN", "program": "dft", "energy_above_hull_meV_per_atom": 78, "magnetic_order": "antiferromagnetic", "kind_of_order_is_decided_in_this_method": false}, "notes_on_the_results": {"notes": ["Spin–orbit coupling is added to the collinear state by second variation. In r²SCAN the spin moments within atomic spheres are Cr ±2.49 μB.", "The easy axis is c. Spins at right angles to it, along a, cost 0.061 meV per magnetic atom more, so K = 0.101 MJ/m³, to within about 0.044 from the k-points and how they are summed.", "In meV per magnetic atom, the energy along a less that along c is made of +0.102 from spin–orbit coupling in second variation with smearing, −0.052 from removing the smearing and +0.011 from the dipolar fields between the atoms (without a sample's shape). Half the change in each element's spin–orbit energy is Cr −0.098, Rh +0.187, P +0.002. That splits what two elements cause together equally between them, and would add up to the first part if second order were exact. The shares leave out what removing the smearing adds, so they are at best a rough guide to which element causes the anisotropy.", "Orbital moments are means over a site's atoms, projected on orthogonalised (Löwdin) atomic orbitals, in second variation, and positive where parallel to the atom's spin.", "The elements' parts nearly cancel, so second variation may be far off a self-consistent result.", "The dipolar part is summed over the spin density of the run without spin–orbit coupling. It leaves out each atom's field on itself, taking an atom to be all the points that lie nearest to it. With touching spheres as the atoms, it would be +0.010 meV per magnetic atom, in place of +0.011.", "In its projected form, r²SCAN sees the spin density only along the direction that is being tested, so a tilt of the spins away from that direction has no exchange field.", "The finest k-mesh has 6,561 points. The directions' energies are summed on it by tetrahedra, which have no smearing but converge more slowly with the k-mesh. The density, the spin and orbital moments and the elements' shares have a Gaussian smearing of 0.1 eV. The PAW data and the cutoff, of 528 eV, are the defaults of the DFT code.", "The remaining notes are on the crystal's structure and ground state.", "The magnetic order is undecided, since the lowest states are too close to rank with confidence."]}, "run_times": {"this_property": ["r²SCAN single point (14 atoms, 243 k-points, spin-polarised): 35 s on 4 vCPUs (Intel Xeon).", "NumPy and SciPy, dipolar sum over the spin density: 11 s on 4 vCPUs (Intel Xeon).", "r²SCAN single point with force-theorem magnetic anisotropy, continued from the converged state, 2 runs (14 atoms, 243 k-points, spin-polarised): 6.5 min (1,944-point k-mesh for the non-self-consistent bands) and 14 min (6,561-point k-mesh for the non-self-consistent bands) on 4 vCPUs (Intel Xeon).", "Together these used 87 vCPU-minutes."]}}